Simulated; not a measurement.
{"formula": "BaSO4", "space_group": "Pnma", "property": "the elastic constants, and the bulk, shear and Young's moduli, in a hybrid", "method": {"name": "small strains in a hybrid, starting from the crystal as relaxed in HSEsol", "program": "dft", "run_in": "HSEsol", "as_run": ["The DFT code strained the relaxed crystal in HSEsol. Its stresses are corrected for a coarse k-mesh by runs of r²SCAN."], "in_general": "The crystal is strained slightly along each independent direction, in the hybrid that relaxed it and its own magnetic order. Each cell's atoms are relaxed on a coarse k-mesh, and r²SCAN's change of stress on a fine one corrects for that, except in a magnetic or correlated insulator, or where a strain nearly closes r²SCAN's gap. The moduli are Hill's means at 0 K. The DFT code relaxes the crystal and each strained cell's atoms, and gives the stresses. Our own scripts combine them and fit the constants."}, "notes": ["The DFT code strained the relaxed crystal in HSEsol. Its stresses are corrected for a coarse k-mesh by runs of r²SCAN."], "caution": "Some of these results are doubtful; see the notes after them.", "values": {"bulk_modulus_in_GPa": 60, "shear_modulus_in_GPa": 17, "Young's_modulus_in_GPa": 48}, "structure": {"cell": {"a": 8.807, "b": 5.411, "c": 7.105}, "sites": [["Ba", "4c", 0.1848, 0.25, 0.1564], ["S", "4c", 0.0631, 0.25, 0.6897], ["O", "4c", 0.1846, 0.25, 0.5483], ["O", "4c", 0.4123, 0.25, 0.8946], ["O", "8d", 0.0806, 0.029, 0.8106]], "relaxed_in": "HSEsol", "starting_structure": "a measured one from the Crystallography Open Database"}, "notes_on_the_results": {"notes": ["Elastic constants in GPa (atoms relaxed under strains of about 1%, x along a and y in the plane of a and b): C₁₁ = 100, C₁₂ = 51.5, C₁₃ = 37.3, C₂₂ = 82.6, C₂₃ = 33.2, C₃₃ = 113, C₄₄ = 3.7, C₅₅ = 30.8, C₆₆ = 23.1.", "A polycrystal, by Hill's mean: bulk modulus 59.7 GPa, shear modulus 17.5 GPa, Young's modulus 47.8 GPa, Poisson's ratio 0.37. The crystal is so anisotropic that the mean is only a rough guide, since Reuss's and Voigt's bounds put the shear modulus between 11.9 and 23.1 GPa.", "Held at the hybrid's lattice and not its own, and with its atoms relaxed, r²SCAN gives a bulk modulus of 67.8 GPa and a shear modulus of 23.5 GPa."]}, "run_times": {"this_calculation": ["r²SCAN relaxation in a fixed cell for the elastic constants, 7 runs (24 atoms, 60 k-points): from 32 s (6 steps) to 52 s (8 steps) on 16 vCPUs (AMD EPYC), summing to 4.5 min.", "HSEsol relaxation in a fixed cell for the elastic constants, 6 runs (24 atoms, 12 k-points): from 2.1 min (5 steps) to 4.3 min (7 steps) on 16 vCPUs, summing to 19 min.", "r²SCAN single point for the elastic constants, 12 runs (24 atoms): from 4 s (12 k-points) to 13 s (60 k-points) on 4 vCPUs (AMD EPYC), summing to 99 s.", "Together these used 6.5 vCPU-hours."]}}